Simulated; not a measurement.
{"formula": "Zr2Nb3Ga4", "space_group": "P2_1/c", "property": "relaxed structure and formation energy", "method": {"name": "r²SCAN", "program": "dft", "known_error": "On alloys and other crystals with few anions or none in our tests, it missed measured formation enthalpies by 0.05 eV per atom and volumes by 1.5% on average. Its competing phases and elements may have used any of our builds. Put on one zero, their energies agreed within 0.13 meV per atom in nine of ten, but about one magnetic run in fifty ended in another state."}, "notes": ["A learned potential took the relaxation's first steps, and DFT finished it. No distortion of lower symmetry was looked for, except any that an order of spins or orbitals brings, so the crystal may be unstable against one.", "The hull is built from a list of measured and predicted phases of these elements, in the same method. Most of those were relaxed by a learned potential and then loosely by DFT, which in a few left the potential's cell as it was.", "In our tests the cohesive energies of 22 transition metals missed by 0.4 eV per atom on average, and a compound carries its elements' errors in proportion.", "The states at the Fermi level are averaged over about 0.1 eV.", "A label such as Nb1 counts that element's sites, in the structure's order.", "The formation energy is relative to ω-Zr (lower in r²SCAN than its usual form), bcc Nb and α-Ga.", "Our list of phases has no other structure of this formula, so none was compared."], "values": {"formation_energy_eV_per_atom": -0.582, "energy_above_hull_meV_per_atom": 0, "cohesive_energy_eV_per_atom": 5.25, "band_gap_eV": 0.0, "states_at_fermi_level_per_eV_per_atom": 0.54, "unenhanced_sommerfeld_coefficient_mJ_per_K2_per_mol_of_atoms": 1.28, "density_g_per_cm3": 7.64, "volume_Å3_per_atom": 17.86, "magnetic_order": "none", "dimensions_of_bonding": 3, "is_polar": false, "nearest_neighbours_Å": {"Ga–Ga": 2.51, "Nb–Ga": 2.6, "Zr–Ga": 2.77}, "neighbours": {"Zr": "7 Ga at 2.77 to 3.03 Å, 8 Nb at 3.27 to 3.83 Å and 3 Zr (1 at 3.45 and 2 at 3.63 Å)", "Nb1": "6 Ga (2 at 2.72, 2 at 2.77 and 2 at 2.83 Å), 4 Nb (2 at 2.99 and 2 at 3.08 Å) and 4 Zr (2 at 3.27 and 2 at 3.34 Å)", "Nb2": "6 Ga at 2.60 to 2.76 Å, 4 Nb (1 at 2.99, 1 at 3.08 and 2 at 3.55 Å) and 5 Zr at 3.30 to 3.78 Å", "Ga1": "1 Ga at 2.51 Å, 5 Nb at 2.60 to 2.77 Å and 3 Zr (1 at 2.78, 1 at 2.85 and 1 at 3.03 Å)", "Ga2": "1 Ga at 2.60 Å, 4 Nb at 2.60 to 2.83 Å and 4 Zr at 2.77 to 3.01 Å"}, "lowest_mixture_of_other_formulas": [{"formula": "Nb3Ga2", "space_group": "P4/mbm", "share_of_atoms": 0.556, "formation_energy_eV_per_atom": -0.449, "structure_is_from": "the Materials Project"}, {"formula": "ZrGa", "space_group": "I4_1/amd", "share_of_atoms": 0.444, "formation_energy_eV_per_atom": -0.724, "structure_is_from": "the Materials Project"}], "energy_above_that_mixture_meV_per_atom": -11}, "structure": {"cell": {"a": 7.059, "b": 7.049, "c": 6.868, "beta": 109.79}, "sites": [["Zr", "4e", 0.3108, 0.1676, 0.4344], ["Nb", "2a", 0, 0, 0], ["Nb", "4e", 0.2452, 0.6857, 0.2556], ["Ga", "4e", 0.0183, 0.1272, 0.6331], ["Ga", "4e", 0.4251, 0.5327, 0.6454]], "relaxed_in": "r²SCAN", "before_relaxation": {"source": "a calculated one from the Alexandria database", "space_group": "P2_1/c", "cell": {"a": 7.098, "b": 7.086, "c": 6.909, "beta": 109.97}, "sites": [["Zr", "4e", 0.3113, 0.1668, 0.4354], ["Nb", "2a", 0, 0, 0], ["Nb", "4e", 0.2453, 0.6856, 0.256], ["Ga", "4e", 0.0193, 0.128, 0.6339], ["Ga", "4e", 0.425, 0.5328, 0.6464]]}}, "notes_on_the_results": {"notes": ["The relaxed crystal is itself among the listed phases, one from Alexandria.", "No lower state came from starting with parallel or opposed spins."]}, "run_times": {"relaxation_and_ground_state": ["The learned potential PET-MAD, first guess at the structure, which DFT may not use (18 atoms): 10 s on 4 vCPUs (Intel Xeon).", "r²SCAN single point, 2 runs (18 atoms): 19 s (96 k-points, light settings) and 25 s (36 k-points, spin-polarised) on 4 vCPUs (AMD EPYC).", "r²SCAN single point, 11 runs: from 9 s (18 atoms, 120 k-points, light settings) to 29 s (36 atoms, 60 k-points, spin-polarised, light settings) on 16 vCPUs (AMD EPYC), summing to 3.4 min.", "r²SCAN relaxation (18 atoms, 128 k-points, 5 steps): 18 s on 16 vCPUs (AMD EPYC).", "r²SCAN single point with band energies (18 atoms, 150 k-points, bands at 222 k-points): 93 s on 16 vCPUs (AMD EPYC).", "Together these used 88 vCPU-minutes."]}}